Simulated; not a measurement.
{"material": "amorphous SiO₂/largely crystalline HfO₂ with an oxide layer of 50% Sr and 50% Y", "family": "dipole layers between amorphous silica and largely crystalline hafnia", "design": {"dopant": "Sr", "codopant": "Y", "share": 50}, "added_cations_1e14_per_cm2": {"Sr": 3.63, "Y": 3.63}, "method": "Learned potentials made this structure. NEP89 quenched the two films, and PET-MAD relaxed them, and then, with every mass set to 25 u, melted the middle of the stack at 5000 K, held it at 3200 K for 4.5 ps, cooled it to 1400 K in 9 ps and then to 100 K, and relaxed it. r²SCAN at 500 eV (PAW, Γ point, dipole correction) then relaxed it for up to 12 steps, towards 0.12 eV/Å. Atoms tagged 0 stayed where the potentials put them, and those tagged 2 moved as one body. The undoped stacks' and crystalline oxides' values were calculated beforehand in the DFT code, with the same PAW files. A threshold shift is the vacuum step of a blank, which is the same stack with a layer of HfO₂, less this stack's.", "check_against_measurements": "This method missed its check: for six elements, differences between mean shifts were 0.32 V off, where 0.25 was allowed and predicting no change gives 0.44. That supports a large change's direction, and not its size. The other quantities are unchecked. Measured with Sr alone, in other stacks: the most negative of five caps of unknown dose (Kirsch et al., Applied Physics Letters, 2008), whose shifts were 0.25 to 0.6 V in size (Sivasubramani et al., VLSI Symposium 2007). Measured with Y alone, in other stacks: −0.14 V for 0.1 nm of its oxide, and −0.22 V for 0.7 nm (Zheng et al., IEEE Transactions on Electron Devices, 2022).", "limits": "There is no silicon channel, gate metal or fixed charge, and the layer was put at the interface by hand. The potentials have no explicit long-range electrostatics. PET-MAD's energies favour large dipoles more than r²SCAN's do, so it probably exaggerates differences between layers. The slab's free faces can set its gap. The melt's height is fixed by an assumed volume for each oxide, which the added thickness mostly repeats.", "note": "This is one small glass. Its step scatters from glass to glass by 0.6 to 1.2 V, depending on the layer, so only the mean of many is a prediction. A state's shares are as the DFT code divides it among the atoms, and another division would give other shares.", "zero_of_the_shifts": "The blank only adds HfO₂ to HfO₂, which should shift nothing, yet its vacuum step lies 0.26 ± 0.05 V from that of the stack with no layer, for an unknown cause. So the zero of these shifts is unsure by about that much, and those from the blank were mostly more negative than the measured ones.", "threshold_shift_of_all_cells_V": {"mean": -0.611, "standard_error": 0.078, "cells": 128, "mean_from_the_stack_with_no_layer": -0.346}, "r2SCAN": {"vacuum_step_hafnia_less_silica_eV": -1.124, "slab_gap_eV": 3.754, "highest_filled_state_shares": {"O": 0.95, "Si": 0.02, "Hf": 0.02, "Sr": 0.01, "Y": 0.01}, "lowest_empty_state_shares": {"O": 0.47, "Si": 0.0, "Hf": 0.53, "Sr": 0.0, "Y": 0.0}, "threshold_shift_V": -0.167, "largest_force_left_eV_per_angstrom": 0.09, "dopants": {"Sr": {"effective_coordination_number": 4.96, "oxygen_bond_angstrom": 2.498, "share_of_its_oxygens_on_Si": 0.53, "share_of_its_oxygens_on_Hf": 0.53}, "Y": {"effective_coordination_number": 4.55, "oxygen_bond_angstrom": 2.247, "share_of_its_oxygens_on_Si": 0.47, "share_of_its_oxygens_on_Hf": 0.53}}, "Si_O_Si_bridges": 41, "oxygens_on_one_Si": 14, "O_O_bonds": 0}, "structure_from_the_learned_potentials": {"cell_angstrom": [10.5, 10.5, 29.0], "elements": "O Si O Si O O O Si Si Si Si O O O O O O O Si O O O O O O O O Si Si O O O Si Si Si Si O O O O O Si O Si Si O O Si O O O Si Si Si O O Si O O O O O O O O O O Si Si O O Si O O O Hf Hf O O O O Hf Hf O O Hf O O O Hf Hf O Hf O O O O O O Hf Hf Hf O Hf Hf O O O O O O O O O Hf Hf Hf O O O O Hf Hf O O O Hf O O Hf O Hf Hf O Hf O O O O Hf O O O O O O Sr O Y O Y Y O O Sr O O O Sr Y O Sr", "tags": "000111001000100001110011001000101100001100001110000111111100111110111110122111221122221221111121112222111211111111122221222222111121212122122222111111111111111111", "positions_angstrom": [[5.39, 8.342, 5.761], [2.246, 3.444, 5.845], [2.34, 6.485, 7.829], [3.475, 9.047, 10.934], [9.046, 5.314, 10.54], [5.3, 6.508, 12.789], [1.194, 2.421, 5.128], [0.856, 8.887, 6.344], [7.745, 4.48, 10.013], [4.861, 2.137, 6.46], [2.404, 6.354, 6.2], [0.125, 1.775, 7.453], [0.756, 8.824, 13.208], [1.341, 10.381, 5.906], [5.27, 7.155, 8.077], [6.27, 3.005, 6.472], [5.158, 4.375, 8.32], [1.238, 1.775, 9.791], [1.879, 1.266, 11.225], [6.416, 5.129, 10.701], [3.773, 2.955, 5.553], [7.704, 4.504, 8.355], [6.739, 5.541, 15.003], [5.442, 2.452, 10.306], [3.962, 6.274, 5.831], [1.108, 8.76, 7.941], [2.43, 8.056, 10.107], [6.443, 4.4, 7.324], [5.823, 9.786, 6.375], [7.312, 9.922, 5.786], [9.5, 9.553, 10.486], [1.628, 7.661, 5.605], [2.636, 4.059, 11.118], [6.872, 1.797, 10.83], [0.986, 2.712, 8.432], [5.941, 8.342, 8.932], [6.418, 5.698, 6.332], [5.719, 9.681, 8.004], [3.091, 3.607, 9.632], [3.767, 8.934, 12.503], [4.353, 1.982, 8.011], [0.433, 1.247, 5.949], [5.031, 0.62, 5.901], [8.786, 10.09, 6.339], [1.238, 9.413, 16.601], [4.981, 8.676, 10.256], [3.728, 5.192, 11.39], [1.553, 7.498, 8.843], [9.752, 8.802, 6.076], [9.444, 0.815, 5.487], [1.853, 4.984, 5.51], [0.375, 10.269, 13.699], [0.078, 5.129, 10.06], [5.292, 5.186, 11.883], [0.919, 0.865, 12.498], [8.418, 4.457, 13.219], [8.06, 5.838, 13.967], [7.224, 0.405, 10.082], [0.121, 3.906, 9.08], [8.699, 10.322, 7.954], [7.478, 8.355, 9.384], [2.715, 4.896, 14.948], [2.597, 2.632, 11.89], [0.356, 6.63, 9.501], [2.917, 0.093, 10.756], [2.088, 3.343, 7.444], [1.176, 4.808, 11.214], [8.344, 9.832, 9.478], [4.531, 3.109, 9.124], [7.981, 2.94, 10.454], [2.821, 9.184, 16.911], [5.295, 6.881, 6.475], [4.136, 7.336, 15.215], [7.856, 0.675, 23.868], [7.527, 9.425, 22.055], [5.013, 5.735, 19.624], [4.68, 5.593, 14.54], [0.783, 7.672, 20.147], [10.296, 0.68, 23.818], [4.999, 9.431, 21.859], [8.895, 6.835, 18.888], [2.268, 2.545, 19.472], [1.165, 4.175, 22.344], [2.604, 4.174, 23.87], [5.046, 7.68, 23.817], [9.001, 5.925, 23.444], [6.27, 4.114, 20.292], [7.855, 4.175, 23.873], [2.278, 2.425, 22.056], [8.766, 2.278, 20.109], [10.187, 3.498, 17.173], [4.807, 3.708, 15.667], [6.6, 4.03, 16.626], [0.525, 10.124, 17.84], [2.605, 0.674, 23.87], [5.267, 4.012, 12.991], [8.715, 9.744, 19.472], [5.948, 9.526, 18.23], [7.528, 2.426, 22.057], [3.75, 5.924, 23.445], [3.751, 9.423, 23.444], [6.415, 4.176, 22.345], [0.392, 5.379, 17.792], [10.285, 5.714, 19.764], [9.398, 6.75, 16.755], [2.277, 9.425, 22.056], [3.298, 1.566, 14.666], [6.195, 7.5, 20.154], [8.067, 8.238, 16.882], [8.566, 4.621, 16.904], [8.988, 4.162, 19.93], [0.302, 3.002, 15.339], [6.284, 2.449, 17.828], [7.317, 2.44, 15.248], [5.401, 2.392, 19.572], [1.164, 0.675, 22.345], [9.001, 2.426, 23.446], [10.296, 4.18, 23.814], [10.25, 2.432, 21.86], [3.767, 1.111, 19.487], [7.856, 7.675, 23.869], [1.165, 7.675, 22.342], [9.001, 9.425, 23.444], [2.605, 7.674, 23.868], [10.249, 9.434, 21.858], [10.249, 5.934, 21.859], [7.476, 8.367, 18.806], [5.747, 5.446, 17.833], [6.907, 1.179, 20.216], [0.117, 9.548, 19.679], [2.278, 5.924, 22.055], [2.404, 3.05, 15.526], [6.415, 7.675, 22.344], [0.993, 0.82, 20.241], [6.414, 0.674, 22.343], [9.341, 6.23, 14.902], [7.528, 5.924, 22.058], [10.296, 7.68, 23.815], [3.673, 7.14, 19.168], [3.75, 2.424, 23.446], [5.0, 2.431, 21.861], [5.045, 4.179, 23.817], [5.046, 0.677, 23.816], [4.999, 5.934, 21.86], [9.396, 0.307, 14.058], [1.231, 10.291, 15.196], [7.282, 0.175, 16.392], [7.891, 7.125, 13.012], [4.277, 9.227, 19.41], [5.582, 10.333, 14.593], [5.388, 2.06, 14.091], [3.6, 9.474, 14.689], [6.918, 1.589, 12.426], [3.812, 3.844, 19.464], [9.903, 7.659, 11.821], [0.547, 7.917, 16.515], [1.818, 2.886, 17.54], [9.425, 2.034, 18.279], [6.306, 8.824, 12.627], [8.832, 2.438, 13.72], [1.146, 4.101, 20.229], [2.622, 6.615, 17.009]]}, "structure_after_r2SCAN": {"cell_angstrom": [10.5, 10.5, 29.0], "elements": "O Si O Si O O O Si Si Si Si O O O O O O O Si O O O O O O O O Si Si O O O Si Si Si Si O O O O O Si O Si Si O O Si O O O Si Si Si O O Si O O O O O O O O O O Si Si O O Si O O O Hf Hf O O O O Hf Hf O O Hf O O O Hf Hf O Hf O O O O O O Hf Hf Hf O Hf Hf O O O O O O O O O Hf Hf Hf O O O O Hf Hf O O O Hf O O Hf O Hf Hf O Hf O O O O Hf O O O O O O Sr O Y O Y Y O O Sr O O O Sr Y O Sr", "tags": "000111001000100001110011001000101100001100001110000111111100111110111110122111221122221221111121112222111211111111122221222222111121212122122222111111111111111111", "positions_angstrom": [[5.39, 8.342, 5.761], [2.246, 3.444, 5.845], [2.34, 6.485, 7.829], [3.494, 9.056, 10.961], [9.074, 5.342, 10.512], [5.417, 6.553, 12.715], [1.194, 2.421, 5.128], [0.856, 8.887, 6.344], [7.79, 4.498, 9.989], [4.861, 2.137, 6.46], [2.404, 6.354, 6.2], [0.125, 1.775, 7.453], [0.873, 8.914, 13.118], [1.341, 10.381, 5.906], [5.27, 7.155, 8.077], [6.27, 3.005, 6.472], [5.158, 4.375, 8.32], [1.261, 1.789, 9.79], [1.908, 1.308, 11.224], [6.457, 5.142, 10.649], [3.773, 2.955, 5.553], [7.704, 4.504, 8.355], [7.092, 5.567, 14.861], [5.51, 2.453, 10.302], [3.962, 6.274, 5.831], [1.108, 8.76, 7.941], [2.416, 8.071, 10.13], [6.443, 4.4, 7.324], [5.823, 9.786, 6.375], [7.312, 9.922, 5.786], [9.487, 9.566, 10.51], [1.628, 7.661, 5.605], [2.685, 4.092, 11.111], [6.972, 1.818, 10.781], [0.986, 2.712, 8.432], [5.941, 8.342, 8.932], [6.418, 5.698, 6.332], [5.719, 9.681, 8.004], [3.133, 3.601, 9.64], [3.888, 8.977, 12.512], [4.353, 1.982, 8.011], [0.433, 1.247, 5.949], [5.031, 0.62, 5.901], [8.786, 10.09, 6.339], [1.61, 9.472, 16.498], [4.972, 8.676, 10.236], [3.792, 5.2, 11.395], [1.553, 7.498, 8.843], [9.752, 8.802, 6.076], [9.444, 0.815, 5.487], [1.853, 4.984, 5.51], [0.59, 10.319, 13.729], [0.098, 5.137, 10.046], [5.363, 5.205, 11.848], [0.905, 0.974, 12.494], [8.775, 4.463, 13.12], [8.366, 5.865, 13.806], [7.228, 0.407, 10.038], [0.121, 3.906, 9.08], [8.699, 10.322, 7.954], [7.477, 8.359, 9.386], [3.085, 5.011, 14.902], [2.621, 2.671, 11.893], [0.352, 6.632, 9.465], [2.921, 0.104, 10.797], [2.088, 3.343, 7.444], [1.229, 4.853, 11.178], [8.352, 9.827, 9.472], [4.57, 3.097, 9.13], [8.064, 2.95, 10.369], [3.183, 9.312, 16.919], [5.295, 6.881, 6.475], [4.55, 7.444, 15.214], [8.309, 0.77, 23.682], [7.981, 9.52, 21.868], [5.485, 5.824, 19.458], [5.012, 5.687, 14.527], [1.234, 7.777, 19.94], [10.75, 0.775, 23.631], [5.452, 9.526, 21.672], [9.348, 6.916, 18.669], [2.714, 2.63, 19.35], [1.618, 4.27, 22.157], [3.058, 4.268, 23.683], [5.499, 7.774, 23.63], [9.454, 6.02, 23.257], [6.76, 4.183, 20.11], [8.309, 4.27, 23.686], [2.731, 2.52, 21.869], [9.118, 2.445, 19.917], [10.632, 3.567, 17.037], [5.162, 3.748, 15.646], [7.045, 4.094, 16.485], [0.778, 10.191, 17.641], [3.059, 0.769, 23.683], [5.441, 4.047, 12.956], [9.104, 9.78, 19.307], [6.378, 9.581, 17.993], [7.981, 2.521, 21.87], [4.203, 6.019, 23.258], [4.204, 9.518, 23.257], [6.868, 4.271, 22.158], [0.839, 5.459, 17.603], [10.751, 5.838, 19.567], [9.824, 6.799, 16.534], [2.731, 9.52, 21.869], [3.678, 1.594, 14.608], [6.678, 7.555, 19.971], [8.497, 8.273, 16.658], [9.021, 4.699, 16.693], [9.453, 4.3, 19.72], [0.753, 3.062, 15.228], [6.842, 2.556, 17.733], [7.703, 2.517, 15.101], [5.834, 2.472, 19.405], [1.617, 0.77, 22.158], [9.455, 2.52, 23.259], [10.75, 4.275, 23.627], [10.704, 2.527, 21.673], [4.214, 1.2, 19.278], [8.309, 7.77, 23.682], [1.618, 7.77, 22.155], [9.454, 9.52, 23.258], [3.058, 7.768, 23.681], [10.702, 9.529, 21.671], [10.702, 6.029, 21.672], [7.894, 8.417, 18.589], [6.216, 5.552, 17.66], [7.302, 1.24, 20.063], [0.508, 9.64, 19.516], [2.731, 6.018, 21.868], [2.853, 3.133, 15.448], [6.868, 7.77, 22.157], [1.479, 0.878, 20.049], [6.868, 0.769, 22.156], [9.671, 6.381, 14.647], [7.981, 6.019, 21.871], [10.75, 7.775, 23.628], [4.135, 7.211, 19.022], [4.204, 2.519, 23.259], [5.453, 2.526, 21.674], [5.499, 4.274, 23.63], [5.499, 0.771, 23.629], [5.452, 6.028, 21.673], [9.667, 0.35, 14.286], [1.641, 10.315, 15.076], [7.845, 0.177, 16.143], [8.055, 7.088, 12.81], [4.662, 9.346, 19.116], [5.971, 10.375, 14.465], [5.753, 2.105, 14.05], [4.008, 9.573, 14.69], [7.167, 1.616, 12.361], [4.27, 3.933, 19.32], [10.114, 7.669, 11.779], [0.991, 7.962, 16.334], [2.247, 2.963, 17.428], [9.86, 2.109, 18.144], [6.487, 8.809, 12.468], [9.21, 2.452, 13.564], [1.598, 4.213, 20.047], [3.006, 6.676, 16.96]]}, "run_times": ["melt and quench of 2 cells with the learned potential PET-MAD, 64 runs (162 atoms): 1,998 to 7,492 s each on 4 vCPUs (AMD EPYC, Intel Xeon).", "r²SCAN relaxation, 128 runs (162 atoms): 122 to 1,138 s each on 16 vCPUs (AMD EPYC, Intel Xeon).", "HSE06 single point, 4 runs (162 atoms): 464 to 1,174 s each on 16 vCPUs (AMD EPYC, Intel Xeon)."]}